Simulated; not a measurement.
{"formula": "BaMgZn2F8", "space_group": "P-1", "property": "Bader charges", "method": {"name": "r²SCAN, with Bader's analysis of the density", "program": "our DFT code", "known_error": "In our tests on over 100 crystals, our DFT code's and VASP's mean charges of an element differed by 0.01 e in the median, and by about 0.3 e at most, in perchlorates, where our DFT code's match a calculation with all the electrons."}, "notes": ["A Bader charge is not an oxidation state: in a salt it's usually smaller, and in an alloy it also counts how the atoms share the space.", "Our own script averages the atoms' charges, and gives any maximum of the density on a bond between two like atoms of a non-metal or metalloid to those atoms.", "The remaining notes are on the crystal's structure and ground state.", "The gap of a halide in r²SCAN is typically 25 to 35% too narrow, by our tests."], "values": {"mean_charges_e": {"Ba": 1.75, "Mg": 1.8, "Zn": 1.49, "F": -0.82}, "mean_basin_volumes_Å3": {"Ba": 25.4, "Mg": 4.6, "Zn": 10.3, "F": 14.7}}, "structure": {"cell": {"a": 4.52, "b": 4.879, "c": 7.727, "alpha": 94.3, "beta": 92.53, "gamma": 93.65}, "sites": [["Ba", "1a", 0, 0, 0], ["Mg", "1b", 0, 0, 0.5], ["Zn", "2i", 0.4742, 0.5419, 0.6881], ["F", "2i", 0.1463, 0.2304, 0.3188], ["F", "2i", 0.1914, 0.2309, 0.7086], ["F", "2i", 0.3257, 0.7304, 0.4844], ["F", "2i", 0.4443, 0.7246, 0.9149]], "relaxed_in": "r²SCAN", "starting_structure": "a calculated one from the Alexandria database"}, "ground_state": {"method": "r²SCAN", "program": "our DFT code", "energy_above_hull_meV_per_atom": 97, "magnetic_order": "none"}, "run_times": {"this_property": ["Our DFT code, r²SCAN single point with Bader charges (12 atoms, 224 k-points): 11 s on 16 vCPUs (AMD EPYC)."]}}